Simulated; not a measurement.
{"formula": "Li2GeO3", "space_group": "Cmc2_1", "property": "the elastic constants, and the bulk, shear and Young's moduli", "method": {"name": "small strains, starting from the crystal as relaxed in LDA", "program": "our DFT code", "run_in": "LDA", "as_run": ["Our DFT code strained the relaxed crystal, in LDA."], "in_general": "The cell is strained slightly along each independent direction, its atoms are relaxed, and the elastic constants are read from the stresses, in the ground state's own method and magnetic order. The moduli are Hill's means for a dense polycrystal at 0 K. They say how a perfect crystal gives at first, and nothing of when it yields or breaks. Our DFT code, VASP or ABINIT gives the forces and stresses, and our own scripts fit the constants to them. Outside our DFT code they also relax the atoms, and they correct VASP's stress for its cutoff."}, "notes": ["Our DFT code strained the relaxed crystal, in LDA."], "values": {"bulk_modulus_in_GPa": 81, "shear_modulus_in_GPa": 43, "Young's_modulus_in_GPa": 111}, "structure": {"cell": {"a": 9.446, "b": 5.361, "c": 4.783}, "sites": [["Li", "8b", 0.1753, 0.1597, 0], ["Ge", "4a", 0, 0.3187, 0.4927], ["O", "4a", 0, 0.3614, 0.8683], ["O", "8b", 0.155, 0.1788, 0.3962]], "relaxed_in": "LDA", "starting_structure": "a measured one from the Crystallography Open Database"}, "notes_on_the_results": {"notes": ["Elastic constants in GPa (atoms relaxed under strains of about 1%, x along a and y in the plane of a and b): C₁₁ = 139, C₁₂ = 53.8, C₁₃ = 56.2, C₂₂ = 128, C₂₃ = 52.1, C₃₃ = 142, C₄₄ = 54.1, C₅₅ = 45.8, C₆₆ = 37.1.", "A polycrystal, by Hill's mean: bulk modulus 81.3 GPa, shear modulus 43.5 GPa, Young's modulus 111 GPa, Poisson's ratio 0.27."]}, "run_times": {"this_calculation": ["Our DFT code, LDA relaxation in a fixed cell for the elastic constants, 7 runs (12 atoms, 144 k-points): from 24 s (2 steps) to 2.2 min (6 steps) on 4 vCPUs (Intel Xeon), summing to 12 min."]}}